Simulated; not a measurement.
{"formula": "BaSi7P10", "space_group": "P1", "property": "point defect", "of": {"defect": "P vacancy", "site": ["P", "1a", 0.5436, 0.1678, 0.9136]}, "method": {"name": "DD-RSH-CAM supercell at one k-point, with the atoms held where r²SCAN left them after a search in PBEsol, and corrected for its size", "program": "VASP 6.6.1, with our DFT code for the band gap and the permittivities, and pydefect 0.10.1 for the correction", "known_error": "Seven anion vacancies' levels were 0.2 eV from measured ones on average."}, "caution": "Some of these results are doubtful; see the notes after them.", "structure": {"cell": {"a": 6.218, "b": 8.157, "c": 8.203, "alpha": 106.8, "beta": 98.75, "gamma": 105.32}, "sites": [["Ba", "1a", -0.002, 0.0011, 0.0004], ["Si", "1a", 0.0407, 0.825, 0.4482], ["Si", "1a", 0.2354, 0.586, 0.0878], ["Si", "1a", 0.4145, 0.2986, 0.7394], ["Si", "1a", 0.4861, 0.6427, 0.5236], ["Si", "1a", 0.5692, 0.0114, 0.3634], ["Si", "1a", 0.6651, 0.3833, 0.1722], ["Si", "1a", 0.9463, 0.4645, 0.6196], ["P", "1a", 0.1008, 0.3566, 0.8182], ["P", "1a", 0.2087, 0.7265, 0.6459], ["P", "1a", 0.2784, 0.092, 0.4575], ["P", "1a", 0.3527, 0.4327, 0.2535], ["P", "1a", 0.4493, 0.8453, 0.0837], ["P", "1a", 0.5436, 0.1678, 0.9136], ["P", "1a", 0.6659, 0.554, 0.7262], ["P", "1a", 0.7554, 0.9069, 0.5576], ["P", "1a", 0.8352, 0.255, 0.3486], ["P", "1a", 0.9178, 0.6393, 0.1659]], "relaxed_in": "r²SCAN", "starting_structure": "a calculated one from the Open Quantum Materials Database"}, "values": {"host_band_gap_eV": 1.38, "stable_charges": [1, 0, -1], "transition_levels": [{"charges": "+1/0", "above_valence_band_eV": 0.76, "below_conduction_band_eV": 0.62}, {"charges": "0/-1", "above_valence_band_eV": 1.1, "below_conduction_band_eV": 0.29}]}, "ground_state": {"method": "r²SCAN", "program": "our DFT code", "energy_above_hull_meV_per_atom": 0, "magnetic_order": "none"}, "notes_on_the_results": {"notes": ["Charges from +3 to −1 were calculated, in a supercell of 54 atoms whose images lie 9.6 Å apart. There, at one mean-value k-point, away from Γ, VASP relaxed 14 defect structures with PBEsol, and then, with r²SCAN, the best at each charge that the defect held. A relaxation stops, often at its first step in the second functional, once it is predicted to gain under 4 meV more in the first or 8 meV in the second, and that gain is counted. One that runs out of steps may have up to 50 meV left. The size correction (after Kumagai and Oba) uses a static permittivity of 13.2 to 14.4 by axis. Of two sites it is on the one that is lowest at a charge of +3, by 0.57 eV in PBEsol. Its other charges were started only there, and on another site its levels may differ. Of the ten sites that P has, only three were calculated.", "VASP then ran DD-RSH-CAM on three of the defect's structures and on the perfect cell, with the atoms held. Those are the states that were stable in r²SCAN or might become so, and the hybrid hasn't tested any other charge. The valence-band top is the perfect cell's highest level, moved by r²SCAN's step from its k-point to the true top, and the gap of 1.4 eV is DD-RSH-CAM's by our DFT code. DD-RSH-CAM's share of exact exchange falls from 100% at short range to 10% at long range, which is the inverse of the crystal's electronic permittivity, and is half way between at 0.4 Å.", "As the Fermi level rises through the gap, the defect's charge goes from +1 to 0, then −1. (+1/0) lies 0.76 eV above the valence-band top and 0.62 eV below the conduction-band bottom. (0/−1) lies 1.10 eV above the valence-band top and 0.29 eV below the conduction-band bottom.", "Counting from the valence-band top, the study from r²SCAN's energies, in HSE06's gap of 1.4 eV, has (+1/0) at 0.74 eV; (0/−1) at 1.14 eV. That puts (+1/0) 0.64 eV and (0/−1) 0.24 eV below HSE06's conduction-band bottom.", "At a charge of +1, its 2 nearest Si (at first 2.19 Å away) move about 0.15 Å inwards. At a charge of 0, with one unpaired electron and 55% of the atoms' spin on two Si, its 2 nearest Si (at first 2.19 Å away) move about 0.2 Å inwards. At a charge of −1, its 2 nearest Si (at first 2.19 Å away) move by 0.1 to 0.4 Å inwards.", "It didn't settle on every site, so a lower one may have been missed.", "The remaining notes are on the crystal's structure and ground state.", "At its size, the gap in r²SCAN is typically 20 to 40% too narrow, by our tests, and can be under half the real one."]}, "run_times": {"this_property": ["Our DFT code, r²SCAN DFPT permittivity and Born charges with their ground state (18 atoms, 80 k-points, further k-points of its own for the field's response): 85 s on 16 vCPUs (AMD EPYC).", "Our DFT code, RPA@r²SCAN dielectric matrix at one q-point with its ground state (18 atoms, 2 k-points, 1,553 empty bands, 150 eV screening cutoff): 39 s on 16 vCPUs (AMD EPYC).", "Our DFT code, DD-RSH-CAM single point (18 atoms, 45 k-points): 3.4 min on 32 vCPUs (AMD EPYC).", "Our DFT code, DD-RSH-CAM's screened stand-in single point with band energies (18 atoms, 45 k-points, bands at 5 k-points): 4.2 min on 32 vCPUs (AMD EPYC).", "Our DFT code, r²SCAN single point (18 atoms, 36 k-points): 16 s on 4 vCPUs (AMD EPYC).", "Our DFT code, HSE06 single point with band energies (18 atoms, 45 k-points, bands at 5 k-points): 11 min on 32 vCPUs (AMD EPYC).", "Our DFT code, r²SCAN single point with band energies (18 atoms, 60 k-points, bands at 4 k-points): 9 s on 16 vCPUs (AMD EPYC).", "Our DFT code, r²SCAN DFPT Γ-point phonons, permittivity and Born charges with their ground state (18 atoms, 80 k-points, further k-points of its own for the field's response): 3.5 min on 16 vCPUs (AMD EPYC).", "pydefect, finite-size charge corrections, 15 runs: 2 to 3 s each on 4 vCPUs (AMD EPYC), summing to 33 s.", "Its runs, timed or not, include those on the perfect crystal, and the semilocal search for the defect's structures."]}}